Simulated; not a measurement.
{"formula": "Na3V(CO3)(PO4)", "space_group": "P2_1/m", "property": "band gap", "method": {"name": "HSE06, without phonons or spin–orbit coupling", "program": "dft", "known_error": "In our tests on seven magnetic oxides of Ti or V, HSE06's gap was 0.9 to 2.2 eV wider than the measured one."}, "notes": ["Whether the gap is direct is judged in the zone of the magnetic cell, which is twice as large as the crystal's primitive cell and folds its bands.", "Excitations within a partly filled d shell can absorb light far below this gap.", "The remaining notes are on the crystal's structure and ground state.", "r²SCAN+U can choose the wrong magnetic order, or give one to a crystal that really has none."], "caution": "The crystal's structure or ground state is in some doubt; see the notes after the results.", "values": {"band_gap_eV": 3.2, "gap_type": "indirect, but nearly direct", "least_direct_gap_eV": 3.22, "sizes_of_the_largest_moments_within_atomic_spheres_μB": {"V": 2.27}}, "structure": {"cell": {"a": 5.146, "b": 6.713, "c": 8.885, "beta": 91.04}, "sites": [["Na", "2e", 0.2288, 0.25, 0.0827], ["Na", "4f", 0.2529, 0.5069, 0.7297], ["V", "2e", 0.7778, 0.25, 0.655], ["C", "2e", 0.7187, 0.25, 0.9415], ["P", "2e", 0.2896, 0.25, 0.4116], ["O", "2e", 0.1548, 0.25, 0.5642], ["O", "2e", 0.5158, 0.25, 0.853], ["O", "2e", 0.5872, 0.25, 0.4393], ["O", "2e", 0.6976, 0.25, 0.0844], ["O", "2e", 0.9442, 0.25, 0.8795], ["O", "4f", 0.2126, 0.0666, 0.3154]], "relaxed_in": "r²SCAN+U (U = 1 eV on V)", "starting_structure": "a calculated one from the Materials Project"}, "ground_state": {"method": "r²SCAN+U", "program": "dft", "energy_above_hull_meV_per_atom": 32, "band_gap_eV": 2.29, "magnetic_order": "antiferromagnetic"}, "notes_on_the_results": {"notes": ["The remaining notes are on the crystal's structure and ground state.", "Learned potentials relaxed some other structures of this formula and put them higher, and DFT didn't calculate them, so one may still be lower."]}, "run_times": {"this_property": ["HSE06 single point with band energies (52 atoms, 18 k-points, bands at 6 k-points, spin-polarised): 1.9 min on 32 vCPUs (Intel Xeon)."]}}